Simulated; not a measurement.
{"fragment": "SiHCl2", "formula": "SiHCl2", "covered_by": "N(CH3)2*, 5 in the cell, or 3.7 a nm²", "face": "C54-TiSi₂(111)", "about": "Part of a network of reactions for the thermal atomic layer deposition of TiSi2 on itself. The slab was cut from the crystal at rev-vdW-DF2's lattice (a = 4.805, b = 8.267, c = 8.541 Å), and is 6.9 Å thick, with its lowest 42% of atoms held and Si outermost. In rev-vdW-DF2 it had the lowest surface energy of 26 endings of 9 low-index faces that aren't polar, each in its smallest cell, at chemical potentials midway between those of the film's equilibria with its two neighbouring solids. In rev-vdW-DF2's tests of this slab with Cl, CO and an adatom, a finer k-mesh than the energies' moved an energy of adsorption by up to 0.01 eV (1.1%), a wider cell (where the site was the same) by 0.006 eV (0.5%), and more held layers by 0.04 eV (3.5%), where the percentages are of those energies' mean size. The film is taken to be this form of the crystal, though it may grow in another, or be amorphous.", "method": "Plane-wave PAW DFT in our DFT code. rev-vdW-DF2 made the structures and vibrations, from starts that learned potentials proposed, and r²SCAN+rVV10, optB88-vdW and RPBE are single points on those structures. optB88-vdW is close kin to rev-vdW-DF2, so their agreement shows little. RPBE has no dispersion, so it binds large fragments too weakly, to the slab and to each other. A star marks what is adsorbed. Energies are electronic, with no zero-point energy unless they say so. PET-MAD ran with D3 dispersion. The slab is Ti24Si48, with its lowest 30 atoms held, in a cell of 1.36 nm² by 25 Å, with a dipole correction. Its k-mesh is 2×2 shifted for structures and 3×3 for energies, which are extrapolated from a Gaussian smearing of 0.2 eV. Each energy had a search for lower electronic states. rev-vdW-DF2's also tested for a magnet, and the other methods have spin only where it found one. In a bond or a structure the slab's atoms are marked (s) and the layer's (l), and z is from the slab's highest atom under the layer alone. Atoms count as bonded within 1.22 times the sum of their covalent radii plus 0.1 Å, and hollows of different stacking aren't told apart. Wavenumbers are with the slab held still, so by the reduced mass the stretch of a bond to one of its atoms is too low, by up to about half where that atom is much the lighter. The layer is held still too, so the stretch of a heavy atom's bond to one of its light atoms can be several times too low. The layer's copies are spectators, and whatever the equation names is added to them. Every structure has that same count, which stay whole on the slab but are arranged anew, and its energy is taken against the layer alone, as its own search arranged it, which needn't be the lowest way. What is added can squeeze the spectators into the rest of a small cell, which can cost more than on a wide face at this coverage. Only a metal atom that is added, bare or in a complex, may bond to spectators, and not if one of its ligands is their like. Any other bond to one counts as another species, and so as another step. Whether such a layer would form, or last at a process's temperature, isn't tested here.", "the_layer_alone_in_rev-vdW-DF2": {"copies_by_their_bonds": {"N to 1 Si and 1 Ti": 3, "N to 1 Si": 2}}, "known_errors": ["Against 9 binding energies of H, O and small molecules on Ru, Rh and Ir, derived from measurements, the mean absolute error was 0.33 eV (29% of the mean size) in rev-vdW-DF2, 0.49 (43%) in r²SCAN+rVV10, 0.33 (29%) in optB88-vdW and 0.29 (25%) in RPBE. In rev-vdW-DF2, all of them were too strong. RPBE's error is mostly that of NH₃ and two alkanes, which it binds too weakly or not at all. In rev-vdW-DF2, 7 differences between them of over 0.2 eV (0.61 on average) were 25% off, and 100% had the right sign. So rev-vdW-DF2 missed our pass mark (0.2 eV and 25%, with differences under 50% off and 85% right in sign). Trends between faces are barely tested. No measured case had a halogen, a precursor or a large ligand, or was on Mo or a compound.", "That check is of clean faces. Among spectators only two values were checked, water's binding among O on Ru and CO's barrier to burning among O on Rh (with 0.44 of a layer, against the measured 0.5), and the mean absolute error was 0.18 eV (20% of the mean size) in rev-vdW-DF2, 0.33 (37%) in r²SCAN+rVV10, 0.18 (21%) in optB88-vdW and 0.27 (30%) in RPBE. These are too few for a pass.", "A lower arrangement may exist. A fragment that is no step's reactant has seldom had such a start.", "Of 161 random states and tops on covered faces, a search twice as long from another seed found one lower by over 0.1 eV for 29 (18%), by 1.12 eV at most, and only a higher one for 25. It found one for 1 of the 2 that had none.", "In 14 random cases with no spin in the narrower cells, VASP's r²SCAN+rVV10 gave the saddles' heights over their two ends within 0.008 eV of this program's on average (1.0% of their mean size), and 0.04 eV at worst."], "search": "The learned potential PET-MAD relaxed 68 starts, and then 32 changes to the lowest. Some were set aside, as it broke up (7 starts); a spectator rose out of contact with the slab (1 start); it bonded to a spectator (1 start). Another learned potential relaxed the lowest again. DFT relaxed 5 of the proposed structures.", "reaction": "2 HCl(g) + SiH4(g) → SiHCl2* + 2.5 H2(g)", "its_energy_eV": {"covered": {"rev-vdW-DF2": -1.99, "r²SCAN+rVV10": -2.04, "optB88-vdW": -2.15, "RPBE": -0.62, "range": "1.53 eV, 90% of their mean size (0.16 eV without RPBE)", "signs": "agree"}, "clean": {"rev-vdW-DF2": -2.3, "r²SCAN+rVV10": -2.29, "optB88-vdW": -2.34, "RPBE": -1.38}}, "rise_from_the_clean_face_eV": {"rev-vdW-DF2": 0.3, "r²SCAN+rVV10": 0.26, "optB88-vdW": 0.2, "RPBE": 0.76, "range": "0.56 eV, 147% of their mean size (0.10 eV without RPBE)", "signs": "agree"}, "in_rev-vdW-DF2": {"bonded": "Si to 1 Si and 1 Ti", "bonded_on_the_clean_face": "Si to 1 Ti", "bonds_to_the_slab_Å": {"Si2–Ti(s)": [2.61], "Si2–Si(s)": [2.84]}, "own_bonds_Å": {"Cl1–Si2": 2.17, "Si2–H3": 1.5, "Si2–Cl4": 2.16}, "bader_charge_e": -0.58, "bader_charges_e": {"Cl1": -0.75, "Si2": 1.57, "H3": -0.64, "Cl4": -0.75}, "work_function_eV": {"the_layer_alone": 3.29, "with_it": 3.99}, "wavenumbers_cm-1": "55 79 97 108 118 182 251 392 406 781 792 2119", "to_the_nearest_spectators_Å": ["Cl4–H(l) 2.80", "Cl1–H(l) 2.81", "Cl1–H(l) 2.82"], "structure_Å": "Cl1 0.00 0.00 2.23; Si2 0.60 1.87 1.29; H3 2.00 1.93 1.80; Cl4 -0.21 3.24 2.75; Ti(s) -0.01 2.38 -1.19; Si(s) 1.98 0.85 -0.97; H(l) 0.81 5.85 2.58; H(l) -1.93 -2.04 2.10; H(l) 2.78 -0.41 2.13"}, "run_times": ["a search for a fragment's layers with the learned potential PET-MAD (180 atoms): 5,243 s on 16 vCPUs (AMD EPYC).", "anneals by molecular dynamics, and relaxations with a learned potential, and not DFT (117 atoms): 127 s on one shared H100.", "relaxations with a learned potential, and not DFT, 2 runs (117 to 121 atoms): 1 to 2 s each on one shared H100.", "rev-vdW-DF2 relaxation of a slab in our DFT code, 10 runs (117 to 121 atoms): 136 to 679 s each on 16 vCPUs (AMD EPYC, Intel Xeon).", "rev-vdW-DF2 single point on a slab in our DFT code, with a search for lower electronic states, 3 runs (117 to 121 atoms): 78 to 543 s each on 16 vCPUs (AMD EPYC, Intel Xeon).", "a search for a fragment's poses with the learned potential PET-MAD (76 atoms): 441 s on 16 vCPUs (AMD EPYC).", "a search for a fragment's poses among spectators with the learned potential PET-MAD (121 atoms): 1,146 s on 16 vCPUs (Intel Xeon).", "r²SCAN+rVV10 single point on a slab in our DFT code, with a search for lower electronic states, 2 runs (117 to 121 atoms): 179 to 290 s each on 16 vCPUs (AMD EPYC).", "optB88-vdW single point on a slab in our DFT code, with a search for lower electronic states, 2 runs (117 to 121 atoms): 63 to 100 s each on 16 vCPUs (AMD EPYC, Intel Xeon).", "RPBE single point on a slab in our DFT code, with a search for lower electronic states, 2 runs (117 to 121 atoms): 45 to 125 s each on 16 vCPUs (AMD EPYC, Intel Xeon).", "rev-vdW-DF2 force constants of an adsorbate by finite differences in our DFT code (121 atoms): 523 s on 16 vCPUs (AMD EPYC)."]}